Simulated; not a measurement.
{"formula": "Ba2Al2Si3", "space_group": "C2/m", "property": "orbital make-up of the electronic states", "method": {"name": "r²SCAN, with Löwdin's projections of the states", "program": "our DFT code", "known_error": "In our tests on 61 crystals, our DFT code and VASP agreed within 0.05 eV on a centre and 1 point on a share nine times in ten, but another choice of orbitals often changes a share by 10 to 60% of itself, and typically moves a centre by 0.1 eV, or by 0.3 for an early metal's d and 0.7 for a metal's p."}, "notes": ["Our DFT code projects the states on free atoms' orbitals, made orthogonal by Löwdin's method, and our own script averages over energy, so counts and shares are approximate.", "A shell's centre is the mean energy of the middle 80% of its filled states, over all its element's atoms, and its marks are the means around their 10% and 90% points. Its count includes its share of the bonds, so a formally empty shell has one too.", "Energies are from the Fermi level, and states are counted down to −17 eV. A shell may have gaps between its marks, so its centre is a mean and needn't be a level. Weight in a distant band can pull a mark far out, and the centre too.", "Densities of states are of both spins, and are converged to about 5%, except beside narrow peaks and in dips. Those at the Fermi level are averaged over about 0.1 eV, so beside a steep edge they take in its tail.", "The rest of the states lies in shells that aren't named, such as most elements' outer s, or in no orbital, as between the atoms. Most metals' empty p shells aren't projected on, so their neighbours' counts and shares take in part of that weight.", "The empty d shell of Ba is projected on for the shares, and not for the counts.", "The d shell of Ba is wide enough to take in part of the neighbours' states, so its weight at the Fermi level can be too high.", "These states are calculated without spin–orbit coupling, which would split Ba 5p."], "structure": {"cell": {"a": 17.476, "b": 4.294, "c": 12.352, "beta": 125.32}, "sites": [["Ba", "4i", 0.1213, 0, 0.4578], ["Ba", "4i", 0.2339, 0, 0.8386], ["Al", "4i", 0.0782, 0, 0.133], ["Al", "4i", 0.4672, 0, 0.1959], ["Si", "4i", 0.0968, 0, 0.9422], ["Si", "4i", 0.3632, 0, 0.731], ["Si", "4i", 0.4413, 0, 0.3886]], "relaxed_in": "r²SCAN", "starting_structure": "a calculated one from the Alexandria database"}, "values": {"filled_shells": {"Ba 5p": {"electrons_per_atom": 6.0, "centre_eV": -13.49, "lower_mark_eV": -13.8, "upper_mark_eV": -12.8}, "Al 3p": {"electrons_per_atom": 2.1, "centre_eV": -3.75, "lower_mark_eV": -8.7, "upper_mark_eV": -0.9}, "Si 3p": {"electrons_per_atom": 3.5, "centre_eV": -1.99, "lower_mark_eV": -5.5, "upper_mark_eV": -0.4}}, "states_at_the_fermi_level_per_eV_per_atom": 0.39, "mean_states_per_eV_per_atom_in_ranges_from_the_fermi_level": {"−1.5 to 0 eV": 0.59, "−0.3 to 0 eV": 0.49, "0 to 0.3 eV": 0.22, "0 to 1.5 eV": 0.25}, "shares_at_the_fermi_level_percent": {"Si 3p": 66, "Ba 5d": 19, "Al 3p": 8, "the rest": 8}, "states_at_the_fermi_level_per_eV_per_atom_of_its_element": {"Ba 5d": 0.26, "Al 3p": 0.1, "Si 3p": 0.6}}, "ground_state": {"method": "r²SCAN", "program": "our DFT code", "energy_above_hull_meV_per_atom": 68, "magnetic_order": "none"}, "notes_on_the_results": {"notes": ["Within 1.5 eV of the Fermi level the density of states, per eV and atom and averaged over about 0.1 eV, is highest (0.69) at −0.80 eV. It stays above half of that from −2.63 to +0.03 eV, which reaches beyond those 1.5 eV. Within 1.5 eV of the Fermi level it is lowest (0.11) at +0.30 eV."]}, "run_times": {"this_property": ["Our DFT code, r²SCAN single point with density of states, 2 runs (14 atoms, 9×9×9 k-mesh, 16×16×16 k-mesh for the density of states): 4.3 to 4.6 min each on 16 vCPUs (Intel Xeon).", "Of these, the runs added for the analysis of the shells (methods run: r²SCAN) used 74 vCPU-minutes.", "Of these, the runs added for the analysis of the Fermi level (methods run: r²SCAN) used 68 vCPU-minutes.", "A calculation may also rest on runs that weren't added for it."]}}